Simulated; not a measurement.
{"formula": "ZrTi2Fe", "space_group": "P4/mmm", "property": "electric field gradients and quadrupole couplings", "method": {"name": "r²SCAN", "program": "dft", "known_error": "In our tests on 74 crystals, none a known magnet or with a U, 83 quadrupole couplings lay typically 10% from the measured ones, but small ones can be far off, and in four salts with nearly degenerate d orbitals Fe's Mössbauer splittings were mostly 1.6 to 3 times too large."}, "notes": ["The gradients are for atoms at rest. Vzz is the tensor's principal value of largest size. A coupling is the size of eQVzz/h, for the isotope's tabulated quadrupole moment Q (Stone, IAEA, INDC(NDS)-0833, 2021).", "The gradients are those of the magnetic state, whose order, uneven filling of the orbitals or slight distortion can give a site a gradient or an asymmetry that the structure's symmetry forbids. Where it makes a site's atoms differ, the largest is given. An NQR line leaves out the hyperfine field of that order, which would split it.", "The remaining notes are on the crystal's structure and ground state.", "r²SCAN puts the magnetic metals Cr, Fe and Co too low in energy beside many of their compounds, so one that has been made can seem unstable, most of all where that element is among its competing phases.", "r²SCAN can give a metal moments that are too large, or that the real one lacks, and can choose the wrong order."], "caution": "Some of these results are doubtful; see the notes after them.", "values": {"sites": {"Zr": {"Vzz_1e21_V_per_m2": -3.15, "asymmetry": 0.0, "isotope": "91Zr", "quadrupole_coupling_size_MHz": 13.4, "highest_NQR_line_MHz": 4.02}, "Ti": {"Vzz_1e21_V_per_m2": 0.89, "asymmetry": 0.0, "Vzz_axis": "along c (towards a neighbouring Ti)", "isotope": "49Ti", "quadrupole_coupling_size_MHz": 5.34, "highest_NQR_line_MHz": 1.14}, "Fe": {"Vzz_1e21_V_per_m2": -0.32, "asymmetry": 0.0}}}, "structure": {"cell": {"a": 3.062, "c": 7.152}, "sites": [["Zr", "1a", 0, 0, 0], ["Ti", "2h", 0.5, 0.5, 0.3016], ["Fe", "1b", 0, 0, 0.5]], "relaxed_in": "r²SCAN", "starting_structure": "a calculated one from the Alexandria database"}, "ground_state": {"method": "r²SCAN", "program": "dft", "energy_above_hull_meV_per_atom": 75, "magnetic_order": "ferrimagnetic"}, "notes_on_the_results": {"notes": ["At Zr and Fe, a coarser mesh of k-points may change the gradient by up to a quarter, or by 0.04 × 10²¹ V/m² where it is small."]}, "run_times": {"this_property": ["r²SCAN single point with electric field gradients, 2 runs (4 atoms, spin-polarised): 30 s (5,776 k-points) and 72 s (14,256 k-points) on 16 vCPUs (AMD EPYC)."]}}